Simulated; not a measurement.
{"formula": "Mg2CdTe3", "space_group": "Cc", "property": "lattice thermal conductivity", "of": {"temperature_K": 600}, "method": {"name": "the phonons' Boltzmann equation with three-phonon, four-phonon and isotope scattering, and wave-like tunnelling between branches, on forces from r²SCAN+rVV10", "program": "The DFT code, phono3py 4.13 and FourPhonon 1.3, with our own scripts for the force constants", "known_error": "In our tests near 300 K, some in PBEsol, crystals that were too anharmonic for this method or had imaginary modes came out at 0.3 to 4 times the measured value."}, "notes": ["Mg and Cd are ordered here on sites with like surroundings, over which a real sample may mix them at random. The conductivity is the ordered model's. Scattering by disorder is left out, so the disordered alloy's may be several times lower, above all where it mixes unlike masses.", "This cell is nearly made up of copies of a smaller one, whose branches it folds together, so tunnelling's share isn't settled. In our test, on structures that a learned potential relaxed and with its forces, practically pure MgO, Si and AlN in cells of 16 to 64 atoms got 11 to 25% less conductivity than in their own cells, and up to 22% of it counted as tunnelling, against under 1%.", "An element's sites are numbered in the order in which the structure lists them.", "Wavevectors q are in the reciprocal axes of the conventional cell. After ≡ comes the shortest equivalent one.", "The values leave out spin–orbit coupling.", "The remaining notes are on the crystal's structure and ground state.", "The gap in r²SCAN+rVV10 is typically 20 to 30% too narrow, by our tests.", "With spin–orbit coupling a gap in r²SCAN+rVV10 is usually too narrow, so it needn't be nearer the real one than the gap without."], "caution": "Some of these results are doubtful; see the notes after them.", "values": {"conductivity_W_per_m_K": null}, "structure": {"cell": {"a": 7.914, "b": 13.713, "c": 7.921, "beta": 109.45}, "sites": [["Mg", "4a", 0, 0.0831, 0], ["Mg", "4a", 0.0017, 0.2495, 0.5001], ["Cd", "4a", 0.0016, 0.4161, 1.0007], ["Te", "4a", 0.3733, 0.0853, 0.122], ["Te", "4a", 0.3748, 0.2524, 0.6272], ["Te", "4a", 0.3806, 0.4166, 0.1272]], "relaxed_in": "r²SCAN+rVV10", "starting_structure": "a calculated one from the Alexandria database"}, "ground_state": {"method": "r²SCAN+rVV10", "program": "dft", "energy_above_hull_meV_per_atom": 2, "magnetic_order": "none"}, "notes_on_the_results": {"notes": ["The conductivity isn't settled, since in displacements as large as thermal motion's at 600 K the cubic forces are 33.0% of the harmonic ones, and we trust force constants of the lattice at rest only up to 30%. Its phonons' widths are on average 3.6% of their frequencies. The fitted force constants give no imaginary phonon.", "The solution itself came to 1.96 W/(m K), as a mean over directions. That and the figures below may be far off, and count as no values. In our tests, crystals that were too anharmonic mostly came out at 0.4 to 0.9 times their measured conductivities, but CuI at 4 times. The force constants were fitted to the forces in 142 randomly displaced supercells, with Born charges found by perturbation theory with r²SCAN.", "By direction, the solution came to 1.99 W/(m K) along a, 1.91 along b and 2.04 along c, and its principal values are 1.87, 1.91 and 2.09. The lowest lies 28° from the normal to b and c.", "The heat capacity is 1.21 MJ/(m³ K). In displacements as large as classical thermal motion's, the cubic forces are 33% of the harmonic ones. The strongest bonds set that figure, which says little of a loosely held atom. Over all the modes, most of which carry little heat, the phonons' widths are on average 3.6% of their frequencies, and would be 1.4% without four-phonon scattering. Four-phonon collisions make 29% of the scattering of those that carry the heat.", "Half of the heat is carried by phonons below 22 cm⁻¹, and nine tenths below 65, in a spectrum that reaches 280 and whose widest gap runs from 150 to 236. Half is carried by free paths of over 82 nm, in modes that hold 0.46% of the heat capacity. Half is carried by phonons that are faster than 1.8 km/s, and half by those that live longer than 39 ps. These medians follow whichever modes still carry the heat, so more scattering can raise them.", "By frequency, 43% of the heat is carried below 20 cm⁻¹, and from there, in steps of 10 cm⁻¹, the shares are 28, 9, 3, 4, 3, 3 and 2%, with 4% above 90. By branch, counted from the lowest at each wavevector, the first 6 carry 28, 30, 19, 2, 1 and 1%, and the other 30 together 18%.", "These are the 8 modes with the largest shares of the heat on this mesh of 810 wavevectors, each with its number of equivalent wavevectors, its frequency, speed and lifetime, and their joint share: branch 3 at q = (0, 1/5, 0), ×2, 18 cm⁻¹, 3.6 km/s, 110 ps, 3.5%; branch 2 at q = (0, 1/5, 1/9), ×4, 14 cm⁻¹, 2.1 km/s, 140 ps, 2.8%; branch 3 at q = (1/9, 0, 0), ×2, 20 cm⁻¹, 3.9 km/s, 73 ps, 2.7%; branch 2 at q = (0, 1/5, 0), ×2, 11 cm⁻¹, 2.2 km/s, 200 ps, 2.5%; branch 3 at q = (0, 1/5, 1/9), ×4, 24 cm⁻¹, 3.4 km/s, 49 ps, 2.4%; branch 3 at q = (0, 0, 1/9), ×2, 19 cm⁻¹, 3.8 km/s, 67 ps, 2.4%; branch 3 at q = (1/9, 1/5, 0), ×4, 24 cm⁻¹, 3.4 km/s, 43 ps, 2.2%; branch 2 at q = (1/9, 1/5, 0), ×4, 14 cm⁻¹, 2.1 km/s, 110 ps, 2.2%. The modes nearest Γ also stand for the longer waves that the mesh misses, so their shares, and those of the lowest frequencies, depend on the mesh. The four-phonon rates are sampled at random, so the lifetime and share of a mode that is scattered mostly that way can be far off.", "It would be 48% higher without four-phonon scattering, 1% higher with one isotope of each element, and the same by relaxation times, which treat every collision as resisting the flow. Tunnelling between modes gives 6% of it, or 0.12 W/(m K), which is left out of the shares of the heat above. Our own correction for the longest sound waves, which phono3py's mesh samples poorly, gives 14% of the conductivity. In grains of 100 nm, whose walls scatter every phonon, it is 1.14 W/(m K), or 58% as much. Of the heat in those grains, tunnelling aside, half is carried below 29 cm⁻¹ and nine tenths below 80, and the lowest three branches carry 62%. With the bulk crystal's tunnelling, the conductivity within such a grain is 1.17 W/(m K) along a, 1.07 along b and 1.19 along c. Tunnelling isn't calculated again for the mean values without four-phonon scattering, with one isotope of each element and in grains, but is held at 0.12 W/(m K).", "By the fitted force constants, the lowest optical mode at Γ is 33 cm⁻¹, moving the atoms mostly along a, with 59% of its kinetic energy on Te (30% on Te3 and 17% on Te2) and 35% on Cd; and the lowest mode of the waves that double the cell, at the zone-boundary point q = (1, 0, 0) ≡ (0, 1, 0), is 27 cm⁻¹, with 57% of its kinetic energy on Te (37% on Te1 and 18% on Te3) and 40% on Cd. Under 40 cm⁻¹ the fit can be off by tens of cm⁻¹, and can hide a weak instability.", "A separate calculation of its harmonic spectrum, by frozen waves, found no imaginary mode at its own wavevectors."]}, "run_times": {"this_property": ["Drawing of randomly displaced supercells: 2 s on 4 vCPUs (AMD EPYC).", "r²SCAN+rVV10 single point, 94 runs: from 13 s (36 atoms, 4 k-points) to 3.6 min (60 atoms, 12 k-points) on 4 vCPUs, summing to 88 min.", "r²SCAN+rVV10 single point, 45 runs: from 7 s (36 atoms, 4 k-points) to 79 s (60 atoms, 4 k-points) on 16 vCPUs, summing to 14 min.", "r²SCAN+rVV10 single point, 7 runs (2×2×2 k-mesh): from 3 s (48 atoms) to 3 s (60 atoms) on one H100 GPU, summing to 22 s.", "r²SCAN DFPT permittivity and Born charges with their ground state (12 atoms, 36 k-points, further k-points of its own for the field's response): 88 s on 16 vCPUs (AMD EPYC).", "phono3py and FourPhonon, phonon Boltzmann transport with three-phonon scattering and randomly sampled four-phonon processes, after a fit of force constants to given forces (12 atoms, 810 three-phonon q-points): 8.3 min on 16 vCPUs (Intel Xeon).", "Together these used 12 vCPU-hours and 22 s of an H100."]}}